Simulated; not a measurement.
{"material": "amorphous Sb₄₄Se₅₆", "family": "selector and phase-change alloys", "design": {"base": "Se", "second": "Sb", "second_percent": 44, "third": null, "third_percent": 0, "fourth": null, "fourth_percent": 0}, "nominal_atomic_percent": {"Sb": 44.0, "Se": 56.0}, "method": "One cell of this glass, which learned potentials quenched from the melt and DFT then relaxed. One cell's values scatter about the glass's. The melts were cooled under a load, which was chosen to bring six trial glasses near their measured densities. So fast a quench leaves more disorder than a real glass has, and the composition may really crystallise or unmix. VASP then calculated the cells in r²SCAN+rVV10 at one k-point, without spin. A cell counts as relaxed if no force is over 0.15 eV/Å. A learned potential proposes how the ions follow a strain or a field, and directions in which it slides are pinned. That can leave one cell's modulus a fifth too high. The moduli are Voigt's averages, an upper bound. Neighbours are counted within 0.4 Å of the sum of their covalent radii but not across four-membered rings, and their means are over the atoms. The mean bond length averages each kind of bond's median. The formation energy is from the elements' crystals and molecules, whose runs had their own cutoff and k-meshes, with no correction. The electrons' responses are plain r²SCAN's. The spectrum is of independent electrons on a finer mesh, with the empty bands raised by HSE06's shift. Tauc's line is fitted where α is 100,000 to 400,000 per cm. The index is at 1550 nm, from that spectrum alone. The index leaves out the defects' absorption, below the Tauc gap or under 0.25 eV in r²SCAN. A nearly gapless cell's index can be a fifth from the others'.", "check_against_measurements": {"summary": "Against measurements on chalcogenide films and glasses, this method's mean error, and its root-mean-square error in a change, were: density 3% low and 4% (32 cases, and 1 with no value); Young's modulus 14% low and 20% (32 cases); index 7% high and 11% (18 cases); dielectric constant κ 4% high and 24% (8 cases, and 2 with no value); Tauc gap 22% low and 29% (27 cases). Over amorphous materials of all sorts, they were 1% high and 2% for 50 bond lengths, and 1% high and 13% for 53 coordination numbers. Between like materials the Tauc gap did no better than predicting no change. There were too few cases to judge dielectric constant κ. No formation energy or thermal conductivity was compared.", "properties": {"density": {"bar": "met", "least_change_taken_as_resolved": "10%"}, "Young's modulus": {"bar": "missed, with an error in a change of 20%, against a bar of 13% and 44% for predicting no change", "least_change_taken_as_resolved": "22%"}, "refractive index": {"bar": "missed, with an error in a change of 11%, against a bar of 3.5% and 22% for predicting no change", "least_change_taken_as_resolved": "13%"}, "mean bond length": {"bar": "missed, with an error in a change of 2.7% among films, against a bar of 2% and 22% for predicting no change", "least_change_taken_as_resolved": "4%"}, "mean coordination number": {"bar": "missed, with an error in a change of 13% (15% among films), against a bar of 10% and 69% for predicting no change", "least_change_taken_as_resolved": "17%"}}, "failed": {"Tauc gap, between like materials": "an error in a change of 29%, against a bar of 9% and 24% for predicting no change"}}, "atoms_in_the_cell": {"Sb": 44, "Se": 56}, "density_g_per_cm3": 5.254, "youngs_modulus_gpa": 23.147, "mean_coordination": 2.58, "mean_bond_length_angstrom": 2.667, "formation_energy_ev_per_atom": -0.169, "refractive_index": 3.548, "tauc_gap_ev": 1.07, "bulk_modulus_gpa": 16.701, "shear_modulus_gpa": 9.12, "hse06_gap_between_levels_at_gamma_ev": 0.859, "failures": ["It gave no response to a field. Its ε∞ was very uneven or far too large, as a level in the gap can make it, and is left out."], "structure_from_the_learned_potential": {"cubic_cell_side_angstrom": 14.521, "positions_angstrom": {"Sb": [[8.267, 5.951, 5.084], [8.737, 9.015, 12.695], [7.32, 0.721, 0.148], [9.965, 0.936, 2.81], [1.431, 4.085, 2.236], [10.06, 0.968, 10.287], [12.866, 6.963, 12.899], [6.04, 12.141, 8.075], [5.382, 12.397, 5.321], [9.32, 11.599, 9.838], [9.616, 4.685, 11.881], [13.588, 2.706, 12.338], [13.027, 13.537, 1.205], [2.411, 8.754, 12.428], [6.507, 1.514, 8.866], [7.65, 10.783, 6.083], [5.827, 8.253, 0.563], [4.319, 13.031, 1.867], [13.488, 1.999, 4.023], [5.17, 6.835, 9.901], [5.108, 0.861, 3.377], [1.294, 11.471, 10.02], [3.466, 6.436, 6.681], [0.716, 7.58, 9.409], [8.655, 2.16, 5.636], [10.789, 6.084, 8.41], [2.349, 14.168, 12.672], [5.823, 11.419, 12.289], [12.399, 9.218, 5.973], [9.23, 13.201, 13.62], [13.545, 8.034, 2.044], [1.492, 10.912, 2.463], [0.039, 6.462, 5.252], [5.815, 3.817, 12.847], [10.128, 5.836, 1.255], [6.268, 4.64, 2.015], [10.753, 12.339, 5.084], [12.705, 13.421, 12.668], [2.292, 4.354, 13.193], [2.587, 0.88, 8.805], [13.923, 14.025, 7.355], [4.712, 8.545, 4.335], [13.361, 13.503, 4.561], [12.11, 3.083, 7.268]], "Se": [[14.518, 0.312, 11.214], [7.767, 13.227, 11.239], [0.277, 6.719, 0.142], [3.73, 13.673, 10.48], [3.916, 9.924, 14.228], [11.838, 11.357, 7.314], [11.879, 2.878, 9.928], [10.961, 0.948, 12.827], [1.692, 13.358, 1.578], [9.081, 2.535, 1.049], [0.861, 2.555, 0.024], [10.74, 0.927, 6.755], [11.173, 8.084, 0.137], [7.558, 11.002, 14.24], [8.49, 7.237, 2.79], [1.478, 1.842, 3.527], [7.783, 14.048, 7.626], [13.551, 4.675, 3.118], [3.342, 5.214, 8.925], [7.977, 3.413, 7.815], [11.085, 10.039, 3.901], [4.171, 6.772, 12.282], [6.087, 9.85, 2.604], [3.301, 9.755, 10.166], [6.103, 4.475, 4.606], [0.246, 11.354, 4.737], [4.656, 2.632, 1.453], [12.502, 1.6, 1.568], [10.667, 10.45, 11.738], [7.418, 1.943, 12.263], [10.281, 7.014, 10.847], [11.332, 13.344, 9.697], [1.159, 11.732, 12.619], [8.301, 5.722, 13.883], [7.404, 14.147, 2.899], [14.479, 2.085, 7.073], [1.487, 8.257, 6.989], [1.95, 13.619, 7.025], [0.533, 4.602, 11.291], [1.31, 7.789, 3.416], [7.025, 9.441, 10.78], [13.819, 9.683, 9.854], [4.519, 1.597, 7.223], [10.201, 8.059, 6.908], [3.694, 2.67, 11.808], [13.967, 10.361, 0.934], [3.525, 10.606, 5.352], [1.951, 4.698, 5.537], [10.106, 4.066, 4.583], [13.382, 5.905, 8.449], [6.511, 8.439, 6.224], [4.323, 6.362, 1.531], [10.428, 13.037, 1.772], [6.774, 4.881, 10.6], [11.843, 4.64, 13.493], [4.913, 13.671, 13.915]]}}, "structure_relaxed_by_dft": {"cubic_cell_side_angstrom": 14.567, "positions_angstrom": {"Sb": [[8.097, 6.042, 5.171], [8.978, 8.788, 12.717], [7.308, 0.734, 0.324], [10.191, 0.947, 2.801], [1.822, 3.863, 2.172], [10.083, 0.983, 10.441], [12.8, 6.891, 13.075], [5.946, 12.499, 8.013], [5.384, 12.539, 5.212], [9.355, 11.557, 10.009], [9.648, 4.743, 12.101], [13.384, 2.501, 12.195], [13.386, 13.554, 1.001], [2.491, 8.744, 12.552], [6.158, 1.915, 9.053], [7.657, 11.006, 6.169], [5.806, 8.397, 0.712], [4.56, 13.118, 1.781], [13.726, 2.076, 3.937], [5.266, 6.872, 10.049], [4.997, 0.894, 3.402], [1.366, 11.377, 9.932], [3.655, 6.364, 6.827], [0.783, 7.493, 9.395], [8.228, 2.054, 5.833], [11.251, 5.617, 8.135], [2.335, 14.143, 12.707], [5.978, 11.374, 12.357], [12.622, 9.186, 5.767], [9.138, 13.132, 13.966], [13.857, 8.06, 2.092], [1.7, 11.117, 2.457], [0.264, 6.453, 5.219], [5.755, 3.746, 12.905], [10.067, 5.88, 1.374], [6.202, 4.733, 2.165], [10.823, 12.324, 5.093], [12.884, 13.296, 12.544], [2.162, 4.303, 13.094], [2.346, 0.983, 8.841], [13.706, 14.369, 7.229], [4.71, 8.663, 4.633], [13.373, 13.509, 4.351], [11.866, 3.498, 6.084]], "Se": [[14.386, 0.251, 10.994], [7.735, 13.183, 11.351], [0.33, 6.674, 0.141], [3.602, 13.767, 10.375], [3.821, 9.965, 14.436], [11.893, 11.175, 7.242], [11.862, 2.899, 10.08], [11.032, 0.62, 12.927], [1.594, 13.464, 1.337], [9.299, 2.376, 0.887], [1.053, 2.519, 0.019], [10.581, 1.368, 6.853], [11.219, 8.088, 0.34], [7.432, 11.037, 14.486], [8.342, 7.308, 2.854], [1.724, 1.719, 3.595], [7.642, 14.501, 8.013], [13.903, 4.623, 3.103], [3.392, 5.224, 9.116], [7.723, 3.641, 7.847], [11.16, 10.08, 3.822], [4.401, 6.894, 12.472], [5.981, 9.962, 2.829], [3.368, 9.675, 10.217], [5.811, 4.684, 4.73], [0.305, 11.475, 4.734], [4.626, 2.693, 1.485], [12.78, 1.482, 1.414], [10.759, 10.565, 11.958], [7.453, 1.92, 12.382], [10.27, 7.06, 11.068], [11.221, 13.411, 9.519], [1.189, 11.687, 12.53], [8.229, 5.777, 14.094], [7.523, 14.5, 3.081], [14.235, 2.343, 6.946], [1.666, 8.226, 7.005], [1.678, 13.79, 7.057], [0.352, 4.439, 11.239], [1.569, 7.907, 3.389], [7.176, 9.4, 10.876], [13.903, 9.574, 9.858], [4.295, 1.723, 7.264], [10.682, 7.419, 6.327], [3.684, 2.628, 11.756], [14.296, 10.329, 0.925], [3.582, 10.746, 5.697], [2.155, 4.701, 5.567], [9.511, 3.96, 4.397], [13.846, 5.652, 8.186], [6.543, 8.703, 6.549], [4.307, 6.432, 1.589], [10.344, 13.096, 1.867], [6.841, 4.895, 10.783], [11.824, 4.573, 13.747], [4.76, 13.809, 13.825]]}}, "run_times": ["melt and quench on a learned NEP in LAMMPS, and an anneal on PET-MAD-S 1.6, 6 runs (100 atoms): 1,279 to 1,336 s each on 4 vCPUs (Intel Xeon).", "r²SCAN+rVV10 relaxation in VASP, 6 runs (100 atoms): 529 to 1,456 s each on 16 vCPUs (AMD EPYC, Intel Xeon).", "r²SCAN response to a field in VASP, 4 runs (100 atoms): 1,819 to 2,669 s each on 16 vCPUs (AMD EPYC, Intel Xeon).", "r²SCAN+rVV10 force constants in VASP, 4 runs (100 atoms): 430 to 772 s each on 16 vCPUs (AMD EPYC, Intel Xeon).", "r²SCAN+rVV10 elastic constants in VASP, 6 runs (100 atoms): 702 to 1,080 s each on 16 vCPUs (AMD EPYC, Intel Xeon).", "HSE06 levels in VASP, 4 runs (100 atoms): 176 to 412 s each on 16 vCPUs (AMD EPYC, Intel Xeon).", "r²SCAN optical spectrum in VASP, 4 runs (100 atoms): 327 to 624 s each on 16 vCPUs (AMD EPYC, Intel Xeon)."]}